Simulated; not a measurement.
{"formula": "ErNi2Ge2", "space_group": "I4/mmm", "property": "plasma frequency and Fermi velocity", "method": {"name": "r²SCAN", "program": "Our DFT code and BoltzTraP2 26.3.1", "known_error": "In our tests on 28 metals, its plasma frequencies missed the measured ones by 13% in the median and were mostly too high, most of all in the magnets Fe and FeSn, at 1.7 and 2.6 times the measured."}, "notes": ["BoltzTraP2 interpolated the bands from 264 irreducible k-points. The sums over the Fermi surface are at 300 K, without spin–orbit coupling. The plasma frequency is Drude's, unscreened. All electrons are taken to have one mean free path λ, which isn't calculated. Correlations that make electrons heavier are left out.", "The remaining notes are on the crystal's structure and ground state.", "Er is calculated as trivalent, with its 4f electrons held in the core, so their moment and levels are left out. Its PAW file is pslibrary's, regenerated with an added f projector that was set by agreement with VASP."], "structure": {"cell": {"a": 4.018, "c": 9.67}, "sites": [["Er", "2a", 0, 0, 0], ["Ni", "4d", 0, 0.5, 0.25], ["Ge", "4e", 0, 0, 0.3715]], "relaxed_in": "r²SCAN", "starting_structure": "a calculated one from the Materials Project"}, "values": {"plasma_frequency_eV": 5.01, "rms_fermi_velocity_1e5_m_per_s": 5.02, "resistivity_times_mean_free_path_1e-16_ohm_m2": 10.9, "lowest_plasma_frequency_eV": 4.49, "highest_plasma_frequency_eV": 5.9, "resistivity_times_mean_free_path_along_best_axis_1e-16_ohm_m2": 8.83, "resistivity_times_mean_free_path_along_worst_axis_1e-16_ohm_m2": 12.4}, "ground_state": {"method": "r²SCAN", "program": "our DFT code", "energy_above_hull_meV_per_atom": 0, "magnetic_order_without_4f_moments": "none"}, "notes_on_the_results": {"notes": ["The plasma frequency is 4.49 eV in the ab plane and 5.90 along c, with a root mean square of 5.01. On their own k-mesh, these sums have 0.59 states per eV and atom at the Fermi level.", "The resistivity times λ is 12.4 × 10⁻¹⁶ Ω m² in the ab plane and 8.83 along c, with a harmonic mean of 10.9."]}, "run_times": {"this_property": ["Our DFT code, r²SCAN single point with band energies, 3 runs (5 atoms, 576 k-points): from 13 s (bands at 264 k-points) to 21 s (bands at 320 k-points) on 4 vCPUs, summing to 49 s.", "BoltzTraP2, band interpolation and Boltzmann transport, 2 runs (5 atoms, 4 bands): 7 s (100 irreducible k-points) and 9 s (264 irreducible k-points) on 4 vCPUs (AMD EPYC).", "Together these used 4.3 vCPU-minutes."]}}